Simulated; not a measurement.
{"material": "amorphous Zr₀.₈Ta₀.₂O₂.₁ on monolayer WSe₂", "family": "amorphous insulators on monolayer channels", "design": {"channel": "WSe2", "host": "Zr", "guest": "Ta", "share": 0.2, "nitrogen": 0}, "what": "one periodic stack of amorphous Zr₀.₈Ta₀.₂O₂.₁ and monolayer WSe₂, with two interfaces", "formula": "Ta8W12Zr32H8O88Se24", "method": "A stack is periodic, with one perfect trigonal prismatic sheet of 12 formula units between the two faces of a film of the insulator. The film was melted and quenched alone by the learned potential PET-MAD, with every mass set to 25 u, and four hydrogens on each face, which extra anions balance (two H₂O in an oxide). Restraints kept it within 21 Å, the anions apart, and each hydrogen on an anion near its face. That potential, with D3's dispersion, laid the sheet on the film and set the stack's height. Then r²SCAN+rVV10 relaxed its atoms for up to about eight steps at Γ, and r²SCAN at one other k-point lined up the sheet and the film's middle by the potentials at their atoms. The insulator's edges are medians over 6 cells of the glass alone, which PET-MAD quenched and r²SCAN relaxed. They are from PBE0 with 1/ε∞ of exact exchange, in one snapshot of PET-MAD's zero-point and 300 K vibrations. The sheet is cut from the 2H crystal, as r²SCAN+rVV10 relaxes that. Its edges are the free sheet's in HSE06, each moved as spin–orbit coupling moves r²SCAN's. The code is our DFT code, but for the crystal, the spin–orbit shifts and the glass's ε∞, which are VASP's.", "check_against_measurements": {"summary": "This method failed its check, against 20 barriers for holes by photoemission on MoS₂ and WS₂ of one or more layers. A change of insulator was 1.31 eV off (root mean square), where 0.5 was allowed and predicting no change gives 1.28. The values were 1.0 eV off, and the worst, one each of TiO₂ and ZnO, 2.5 eV. Three changes of channel on silica were 0.95 eV off, against 0.57. Six conduction edges by internal photoemission were from 0.4 eV too low to 1.4 eV too high. These figures are from before hydrogen was tethered to the anions in the melt. The channel's gap, which the barrier for electrons subtracts, is unchecked, as are the density, the permittivity and the bonds.", "properties": {}}, "caveats": ["The barriers rest on the dipoles of the film's faces, which the potential and the assumed amount of hydrogen set, and the standard errors leave that out. The potential feels no long-range field, and nothing keeps a film unpolarised. So a stack's barriers are for the film's middle, between faces whose own can differ by 2 eV. An insulator that is grown on a sheet may meet it quite differently, and its screening of the sheet's gap isn't included.", "A stack has a gap if r²SCAN gives it over 0.3 eV at its one k-point. The others are averaged in, and the mean is unsound if they are the majority.", "By our own rule, a cell is partly crystallised if its cations' strongest Bragg peak is over half a perfect crystal's. Glassy ones have 0.15 to 0.4 of it, and some lie between.", "The hybrid's gaps of these glasses can miss those of real films by about 2 eV either way. Silica's is 9.9 eV against a measured 8.9 (Afanas'ev and Stesmans, 2000).", "The quick quench leaves defects in some films, such as molecules of water, or silicon with under four anions."], "this_stack": {"electron_barrier_ev": 1.078, "hole_barrier_ev": 2.709, "r2scan_gap_at_one_k_point_ev": 2.266}, "mean_of_all_stacks": {"electron_barrier_ev": 0.844, "hole_barrier_ev": 2.943, "percent_with_a_gap": 100.0}, "partly_crystallised": false, "strongest_bragg_peak_of_the_cations": 0.229, "closest_pair_across_without_hydrogen": {"atoms": "Se–O", "angstrom": 3.01}, "hydrogens_on_no_anion": 0, "oxygens_with_two_or_more_hydrogens": 0, "quench_ps": 14.1, "structure_from_learned_potential": {"lattice_angstrom": [[11.424, 0.0, 0.0], [-5.712, 9.894, 0.0], [0.0, 0.0, 24.516]], "sites_fractional": [["W", 0.1734, 0.6589, 0.075], ["Se", 0.84, 0.3255, 0.0073], ["Se", 0.8399, 0.3257, 0.1433], ["W", 0.3406, 0.9924, 0.075], ["Se", 0.0069, 0.6586, 0.0071], ["Se", 0.0072, 0.659, 0.143], ["W", 0.1741, 0.1592, 0.0752], ["Se", 0.8406, 0.8249, 0.0083], ["Se", 0.8406, 0.8257, 0.1427], ["W", 0.3406, 0.4924, 0.075], ["Se", 0.0076, 0.1597, 0.0078], ["Se", 0.0076, 0.16, 0.1431], ["W", 0.5067, 0.8255, 0.0752], ["Se", 0.1735, 0.492, 0.0073], ["Se", 0.174, 0.4927, 0.1428], ["W", 0.5071, 0.3254, 0.075], ["Se", 0.1744, 0.9922, 0.0075], ["Se", 0.1734, 0.9921, 0.1425], ["W", 0.6729, 0.6579, 0.0753], ["Se", 0.3404, 0.3253, 0.0069], ["Se", 0.3406, 0.326, 0.1431], ["W", 0.8409, 0.9936, 0.0756], ["Se", 0.5076, 0.6592, 0.0074], ["Se", 0.5068, 0.659, 0.143], ["W", 0.673, 0.1596, 0.0755], ["Se", 0.3403, 0.8252, 0.0069], ["Se", 0.3401, 0.8256, 0.1429], ["W", 0.84, 0.4921, 0.0752], ["Se", 0.5071, 0.1591, 0.0069], ["Se", 0.5064, 0.1591, 0.1432], ["W", 0.0082, 0.8255, 0.0751], ["Se", 0.6737, 0.4923, 0.0071], ["Se", 0.6732, 0.4919, 0.143], ["W", 0.0067, 0.3261, 0.0753], ["Se", 0.6735, 0.9927, 0.0081], ["Se", 0.6735, 0.9926, 0.1432], ["O", 0.2591, 0.1703, 0.6835], ["O", 0.1001, 0.0649, 0.8943], ["O", 0.766, 0.0608, 0.7938], ["O", 0.8261, 0.5144, 0.2757], ["O", 0.0886, 0.7102, 0.372], ["O", 0.0815, 0.5169, 0.6482], ["O", 0.7408, 0.5154, 0.7681], ["Ta", 0.1123, 0.0279, 0.714], ["Zr", 0.8966, 0.2946, 0.6261], ["O", 0.0309, 0.3628, 0.7828], ["O", 0.2037, 0.5201, 0.3715], ["O", 0.9884, 0.3344, 0.4234], ["O", 0.6404, 0.2118, 0.7625], ["O", 0.6241, 0.8892, 0.5098], ["Zr", 0.7709, 0.2665, 0.4396], ["O", 0.7598, 0.5981, 0.5251], ["Zr", 0.5453, 0.2151, 0.5656], ["Zr", 0.1635, 0.5731, 0.5731], ["O", 0.3791, 0.6157, 0.8844], ["O", 0.515, 0.9086, 0.8804], ["O", 0.6846, 0.9395, 0.3128], ["Zr", 0.066, 0.1784, 0.5581], ["O", 0.3485, 0.46, 0.4323], ["O", 0.7024, 0.0698, 0.4067], ["Zr", 0.5985, 0.0249, 0.7337], ["O", 0.4336, 0.773, 0.3479], ["O", 0.0653, 0.8181, 0.2738], ["O", 0.4275, 0.502, 0.3206], ["O", 0.8809, 0.7056, 0.4276], ["Zr", 0.3717, 0.8641, 0.6411], ["Zr", 0.1726, 0.4537, 0.4577], ["Zr", 0.6794, 0.9211, 0.851], ["O", 0.5411, 0.4716, 0.8751], ["Zr", 0.898, 0.667, 0.3427], ["Ta", 0.4248, 0.6051, 0.3779], ["Zr", 0.6685, 0.5471, 0.4451], ["O", 0.0327, 0.2955, 0.6839], ["O", 0.7127, 0.4982, 0.3674], ["O", 0.2866, 0.5158, 0.5306], ["Zr", 0.2095, 0.9694, 0.5497], ["O", 0.2869, 0.3451, 0.832], ["Zr", 0.9923, 0.6423, 0.6565], ["Zr", 0.2798, 0.7773, 0.3895], ["O", 0.8035, 0.4509, 0.459], ["O", 0.3973, 0.022, 0.5863], ["O", 0.8391, 0.9918, 0.9013], ["Zr", 0.0869, 0.7833, 0.7814], ["Zr", 0.465, 0.7098, 0.5132], ["O", 0.33, 0.9294, 0.321], ["O", 0.5378, 0.3376, 0.6848], ["O", 0.3131, 0.6972, 0.6882], ["O", 0.7006, 0.7858, 0.716], ["O", 0.8811, 0.1033, 0.5978], ["O", 0.1104, 0.5864, 0.4915], ["O", 0.524, 0.5803, 0.642], ["O", 0.9547, 0.5475, 0.5769], ["Zr", 0.5641, 0.0084, 0.3467], ["Zr", 0.944, 0.1824, 0.7505], ["O", 0.0437, 0.3563, 0.567], ["O", 0.0839, 0.1288, 0.7746], ["O", 0.9599, 0.013, 0.2631], ["O", 0.4184, 0.9657, 0.4159], ["O", 0.858, 0.358, 0.3414], ["O", 0.5391, 0.5816, 0.5202], ["O", 0.1719, 0.3101, 0.2895], ["Zr", 0.3741, 0.3762, 0.5141], ["O", 0.1684, 0.7771, 0.6093], ["Ta", 0.6729, 0.6088, 0.5924], ["O", 0.4061, 0.1827, 0.8631], ["O", 0.8273, 0.1889, 0.4986], ["O", 0.9445, 0.0122, 0.6929], ["Zr", 0.7702, 0.9408, 0.6482], ["O", 0.7765, 0.1172, 0.6902], ["Ta", 0.679, 0.3323, 0.3179], ["O", 0.3059, 0.4628, 0.6953], ["Zr", 0.4161, 0.1446, 0.4402], ["O", 0.5162, 0.8447, 0.7764], ["O", 0.3538, 0.6881, 0.4454], ["O", 0.3228, 0.5964, 0.7825], ["O", 0.3555, 0.176, 0.52], ["Ta", 0.2031, 0.9861, 0.3134], ["O", 0.2015, 0.769, 0.8386], ["O", 0.214, 0.991, 0.4593], ["Zr", 0.7862, 0.0119, 0.4714], ["O", 0.3672, 0.7443, 0.5728], ["O", 0.5372, 0.3402, 0.2801], ["O", 0.8438, 0.9254, 0.409], ["Zr", 0.2257, 0.1457, 0.8355], ["O", 0.6298, 0.1575, 0.2897], ["Zr", 0.3643, 0.7546, 0.8382], ["O", 0.0605, 0.8412, 0.6973], ["Zr", 0.3849, 0.3674, 0.6538], ["O", 0.6452, 0.733, 0.8393], ["O", 0.1686, 0.2758, 0.4883], ["O", 0.5193, 0.5534, 0.7642], ["O", 0.9222, 0.78, 0.8037], ["Ta", 0.8487, 0.9552, 0.3298], ["Ta", 0.4279, 0.5198, 0.8352], ["Zr", 0.1494, 0.4913, 0.7243], ["O", 0.8188, 0.7737, 0.3175], ["O", 0.1147, 0.0377, 0.5897], ["O", 0.5046, 0.3628, 0.4532], ["Zr", 0.3562, 0.3015, 0.3053], ["O", 0.035, 0.8114, 0.5153], ["O", 0.2531, 0.121, 0.2619], ["O", 0.5856, 0.1868, 0.4893], ["O", 0.0589, 0.6252, 0.735], ["Zr", 0.7312, 0.6881, 0.777], ["O", 0.9505, 0.1486, 0.344], ["O", 0.53, 0.3909, 0.5807], ["O", 0.2009, 0.9953, 0.7784], ["O", 0.5655, 0.8799, 0.6631], ["O", 0.7035, 0.2356, 0.6018], ["Zr", 0.0072, 0.9092, 0.4462], ["Zr", 0.9433, 0.6096, 0.5026], ["Ta", 0.6884, 0.3681, 0.7235], ["O", 0.0624, 0.9498, 0.3634], ["O", 0.8419, 0.4128, 0.6815], ["O", 0.733, 0.7947, 0.5927], ["O", 0.3244, 0.1627, 0.3633], ["Zr", 0.0258, 0.3423, 0.3437], ["O", 0.9622, 0.0188, 0.5], ["O", 0.8008, 0.6162, 0.6419], ["O", 0.2656, 0.3094, 0.5882], ["O", 0.4259, 0.9933, 0.7025], ["Zr", 0.4728, 0.6736, 0.7109], ["O", 0.5956, 0.2256, 0.3838], ["O", 0.5926, 0.6643, 0.4113], ["H", 0.7887, 0.5438, 0.247], ["H", 0.9562, 0.9423, 0.2405], ["H", 0.0926, 0.7762, 0.2462], ["H", 0.1092, 0.2209, 0.2747], ["H", 0.516, 0.3765, 0.8767], ["H", 0.0043, 0.0405, 0.8943], ["H", 0.4624, 0.1436, 0.8593], ["H", 0.834, 0.9369, 0.9323]]}, "structure_after_r2scan": {"lattice_angstrom": [[11.424, 0.0, 0.0], [-5.712, 9.894, 0.0], [0.0, 0.0, 24.516]], "sites_fractional": [["W", 0.1769, 0.657, 0.0826], ["Se", 0.8422, 0.323, 0.015], ["Se", 0.843, 0.3239, 0.1515], ["W", 0.3431, 0.9903, 0.0828], ["Se", 0.0097, 0.656, 0.0143], ["Se", 0.0104, 0.6574, 0.1504], ["W", 0.1761, 0.157, 0.083], ["Se", 0.8422, 0.8231, 0.0153], ["Se", 0.843, 0.8229, 0.1502], ["W", 0.3435, 0.4912, 0.0829], ["Se", 0.0102, 0.1581, 0.0149], ["Se", 0.0101, 0.1584, 0.1511], ["W", 0.5097, 0.8234, 0.0833], ["Se", 0.1766, 0.4902, 0.0145], ["Se", 0.1766, 0.491, 0.1511], ["W", 0.5093, 0.323, 0.0832], ["Se", 0.1773, 0.991, 0.0143], ["Se", 0.1751, 0.9885, 0.1501], ["W", 0.6747, 0.6562, 0.0828], ["Se", 0.343, 0.3237, 0.0148], ["Se", 0.343, 0.3244, 0.1513], ["W", 0.8432, 0.9917, 0.0833], ["Se", 0.5094, 0.6574, 0.0144], ["Se", 0.5096, 0.657, 0.1516], ["W", 0.6755, 0.1571, 0.0836], ["Se", 0.3437, 0.8237, 0.0146], ["Se", 0.3427, 0.8237, 0.1512], ["W", 0.8428, 0.4901, 0.0829], ["Se", 0.5098, 0.1572, 0.0148], ["Se", 0.5084, 0.1563, 0.1517], ["W", 0.0103, 0.8233, 0.082], ["Se", 0.6755, 0.4895, 0.0148], ["Se", 0.676, 0.4906, 0.1508], ["W", 0.0098, 0.3243, 0.083], ["Se", 0.6754, 0.9909, 0.0156], ["Se", 0.6764, 0.9905, 0.1518], ["O", 0.259, 0.1712, 0.6814], ["O", 0.098, 0.0619, 0.894], ["O", 0.7675, 0.0599, 0.7921], ["O", 0.8266, 0.5155, 0.2747], ["O", 0.0836, 0.7109, 0.3744], ["O", 0.0833, 0.5182, 0.6451], ["O", 0.7422, 0.5151, 0.7653], ["Ta", 0.1126, 0.0273, 0.7118], ["Zr", 0.8961, 0.2936, 0.6239], ["O", 0.0309, 0.3625, 0.7801], ["O", 0.201, 0.5188, 0.3694], ["O", 0.9874, 0.3279, 0.4201], ["O", 0.6445, 0.2136, 0.7591], ["O", 0.6232, 0.8899, 0.5084], ["Zr", 0.771, 0.2706, 0.4351], ["O", 0.7601, 0.5959, 0.5234], ["Zr", 0.5453, 0.216, 0.5628], ["Zr", 0.1634, 0.5728, 0.5699], ["O", 0.3796, 0.612, 0.8821], ["O", 0.5181, 0.9063, 0.8789], ["O", 0.6779, 0.9384, 0.3096], ["Zr", 0.0665, 0.1793, 0.556], ["O", 0.3476, 0.4626, 0.4298], ["O", 0.6991, 0.0715, 0.404], ["Zr", 0.5997, 0.0247, 0.7317], ["O", 0.4273, 0.7737, 0.3453], ["O", 0.0596, 0.8161, 0.2748], ["O", 0.4256, 0.5047, 0.3179], ["O", 0.8756, 0.7098, 0.4265], ["Zr", 0.3739, 0.8641, 0.6381], ["Zr", 0.1704, 0.4514, 0.4546], ["Zr", 0.6851, 0.9235, 0.8511], ["O", 0.5408, 0.4671, 0.8705], ["Zr", 0.8966, 0.671, 0.3411], ["Ta", 0.4215, 0.6077, 0.3748], ["Zr", 0.667, 0.5507, 0.4433], ["O", 0.0337, 0.2964, 0.6815], ["O", 0.7104, 0.5013, 0.3658], ["O", 0.2873, 0.5158, 0.5273], ["Zr", 0.2114, 0.9696, 0.5473], ["O", 0.2833, 0.341, 0.8295], ["Zr", 0.994, 0.6429, 0.6536], ["Zr", 0.2777, 0.7822, 0.3887], ["O", 0.8032, 0.4537, 0.4557], ["O", 0.3994, 0.0227, 0.5837], ["O", 0.837, 0.9895, 0.9047], ["Zr", 0.088, 0.7819, 0.7792], ["Zr", 0.4647, 0.7099, 0.5096], ["O", 0.3255, 0.9317, 0.3195], ["O", 0.539, 0.3381, 0.6821], ["O", 0.3143, 0.6983, 0.686], ["O", 0.7018, 0.7867, 0.7137], ["O", 0.8816, 0.1033, 0.5953], ["O", 0.1087, 0.5835, 0.4885], ["O", 0.5239, 0.5811, 0.6394], ["O", 0.9585, 0.5526, 0.5737], ["Zr", 0.5618, 0.0119, 0.3432], ["Zr", 0.9447, 0.1822, 0.7485], ["O", 0.0437, 0.3561, 0.5643], ["O", 0.0831, 0.1262, 0.7728], ["O", 0.962, 0.007, 0.2631], ["O", 0.4184, 0.9703, 0.4137], ["O", 0.8545, 0.3616, 0.3434], ["O", 0.5405, 0.5827, 0.5173], ["O", 0.168, 0.3104, 0.2889], ["Zr", 0.3736, 0.378, 0.5118], ["O", 0.1717, 0.7794, 0.6064], ["Ta", 0.6725, 0.6075, 0.5901], ["O", 0.4026, 0.1798, 0.8623], ["O", 0.824, 0.1929, 0.4957], ["O", 0.9457, 0.0123, 0.6902], ["Zr", 0.7706, 0.9391, 0.6458], ["O", 0.7782, 0.1172, 0.6879], ["Ta", 0.6782, 0.3372, 0.3157], ["O", 0.3067, 0.4637, 0.6932], ["Zr", 0.416, 0.1487, 0.4375], ["O", 0.5144, 0.8439, 0.7739], ["O", 0.3521, 0.6916, 0.4429], ["O", 0.3229, 0.5949, 0.7804], ["O", 0.3564, 0.1774, 0.5182], ["Ta", 0.2001, 0.9901, 0.3117], ["O", 0.205, 0.7701, 0.8356], ["O", 0.2135, 0.994, 0.4571], ["Zr", 0.7833, 0.0161, 0.4694], ["O", 0.3674, 0.7425, 0.5702], ["O", 0.5367, 0.3443, 0.2781], ["O", 0.8442, 0.9326, 0.4065], ["Zr", 0.2226, 0.1419, 0.835], ["O", 0.6328, 0.1633, 0.2874], ["Zr", 0.3667, 0.7532, 0.8368], ["O", 0.0627, 0.8411, 0.6947], ["Zr", 0.3849, 0.3678, 0.6518], ["O", 0.6477, 0.7359, 0.8369], ["O", 0.1695, 0.2751, 0.4857], ["O", 0.5194, 0.5537, 0.7619], ["O", 0.9235, 0.781, 0.8002], ["Ta", 0.8426, 0.956, 0.3276], ["Ta", 0.4248, 0.5147, 0.8326], ["Zr", 0.1501, 0.4918, 0.7217], ["O", 0.813, 0.7738, 0.317], ["O", 0.1159, 0.038, 0.5868], ["O", 0.5032, 0.3655, 0.4509], ["Zr", 0.3542, 0.3048, 0.3015], ["O", 0.0358, 0.8131, 0.5124], ["O", 0.2513, 0.1238, 0.2598], ["O", 0.5857, 0.1908, 0.4861], ["O", 0.0592, 0.6244, 0.7321], ["Zr", 0.7314, 0.688, 0.7748], ["O", 0.94, 0.1498, 0.3377], ["O", 0.5294, 0.3923, 0.5784], ["O", 0.1992, 0.9931, 0.7766], ["O", 0.5671, 0.8802, 0.6608], ["O", 0.7038, 0.2362, 0.5993], ["Zr", 0.0066, 0.9132, 0.4444], ["Zr", 0.9443, 0.6121, 0.4988], ["Ta", 0.6905, 0.3693, 0.7203], ["O", 0.0597, 0.95, 0.3622], ["O", 0.844, 0.4136, 0.6781], ["O", 0.7349, 0.7942, 0.5902], ["O", 0.3208, 0.1658, 0.3606], ["Zr", 0.0225, 0.3446, 0.3402], ["O", 0.9598, 0.0221, 0.4978], ["O", 0.7995, 0.613, 0.6399], ["O", 0.2657, 0.3104, 0.5861], ["O", 0.4285, 0.9936, 0.6996], ["Zr", 0.4732, 0.6744, 0.7089], ["O", 0.5928, 0.2281, 0.381], ["O", 0.5879, 0.6676, 0.4099], ["H", 0.7892, 0.54, 0.2441], ["H", 0.9566, 0.9313, 0.2433], ["H", 0.0844, 0.7737, 0.2465], ["H", 0.1061, 0.2216, 0.2733], ["H", 0.514, 0.3713, 0.873], ["H", 0.0024, 0.0386, 0.8969], ["H", 0.4604, 0.1415, 0.8649], ["H", 0.83, 0.9391, 0.9375]]}, "definitions": "The barrier for holes is the channel's valence edge less the insulator's, and that for electrons is the insulator's conduction edge less the channel's. By our own rule, the glass's valence edge passes over one filled level for every 20 anions, which in oxides usually puts it 0.2 to 0.7 eV under the highest, and with nitrogen can put it further. Its conduction edge passes over up to as many empty levels that are spread over fewer than ten atoms.", "run_times": ["r²SCAN and HSE06 on the channel in our DFT code, 2 runs (3 to 12 atoms): 24 to 45 s each on 16 vCPUs (AMD EPYC, Intel Xeon).", "melt, quench and vibrations of the glass with PET-MAD, 6 runs (93 atoms): 1,764 to 1,951 s each on 4 vCPUs (AMD EPYC).", "r²SCAN relaxation of the glass in our DFT code, 6 runs (93 atoms): 109 to 373 s each on 16 vCPUs (AMD EPYC, Intel Xeon).", "levels of the glass in our DFT code, once with HSE06 and twice with dielectric-dependent PBE0, 6 runs (93 atoms): 173 to 375 s each on 16 vCPUs (AMD EPYC).", "melt and quench of the film with PET-MAD, 16 runs (136 atoms): 1,748 to 2,314 s each on 4 vCPUs (AMD EPYC).", "relaxation of the sheet on the film with PET-MAD and D3, 16 runs (172 atoms): 433 to 1,012 s each on 4 vCPUs (AMD EPYC).", "r²SCAN+rVV10 relaxation of the stack in our DFT code, 16 runs (172 atoms): 80 to 228 s each on 16 vCPUs (AMD EPYC, Intel Xeon)."]}